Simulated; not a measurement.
{"material": "amorphous SiO₂/largely crystalline HfO₂ with an oxide layer of 50% Ag and 50% Dy", "family": "dipole layers between amorphous silica and largely crystalline hafnia", "design": {"dopant": "Ag", "codopant": "Dy", "share": 50}, "added_cations_1e14_per_cm2": {"Ag": 3.63, "Dy": 3.63}, "method": "Learned potentials made this structure. NEP89 quenched the two films, and PET-MAD relaxed them, and then, with every mass set to 25 u, melted the middle of the stack at 5000 K, held it at 3200 K for 4.5 ps, cooled it to 1400 K in 9 ps and then to 100 K, and relaxed it. r²SCAN in our DFT code at 500 eV (PAW, Γ point, dipole correction) then relaxed it for up to 12 steps, towards 0.12 eV/Å. Atoms tagged 0 stayed where the potentials put them, and those tagged 2 moved as one body. The undoped stacks' and crystalline oxides' values were calculated beforehand in our DFT code, with the same PAW files. A threshold shift is the vacuum step of a blank, which is the same stack with a layer of HfO₂, less this stack's. The learned potential is poor for open 4f shells, so it melted Y in place of Dy, and only the DFT relaxation tells the two apart. There Dy is trivalent, with its 4f electrons held in the core, so their levels are left out of the gap.", "check_against_measurements": "This method missed its check: for six elements, differences between mean shifts were 0.32 V off, where 0.25 was allowed and predicting no change gives 0.44. That supports a large change's direction, and not its size. The other quantities are unchecked. No measured shift was compared for Ag. Measured with Dy alone, in other stacks: about −0.25 V from a 1 nm cap, of which an unknown share reached the interface (Van Elshocht et al., Journal of Vacuum Science and Technology B 27, 209, 2009).", "limits": "There is no silicon channel, gate metal or fixed charge, and the layer was put at the interface by hand. The potentials have no explicit long-range electrostatics. PET-MAD's energies favour large dipoles more than r²SCAN's do, so it probably exaggerates differences between layers. The slab's free faces can set its gap. The melt's height is fixed by an assumed volume for each oxide, which the added thickness mostly repeats.", "note": "This is one small glass. Its step scatters from glass to glass by 0.6 to 1.2 V, depending on the layer, so only the mean of many is a prediction. A state's shares are as our DFT code divides it among the atoms, and another division would give other shares.", "caution": "Some of these results are doubtful; see the notes after them.", "zero_of_the_shifts": "The blank only adds HfO₂ to HfO₂, which should shift nothing, yet its vacuum step lies 0.26 ± 0.05 V from that of the stack with no layer, for an unknown cause. So the zero of these shifts is unsure by about that much, and those from the blank were mostly more negative than the measured ones.", "threshold_shift_of_all_cells_V": {"mean": -0.834, "standard_error": 0.084, "cells": 120, "mean_from_the_stack_with_no_layer": -0.566}, "r2SCAN": {"vacuum_step_hafnia_less_silica_eV": -0.341, "slab_gap_eV": 3.165, "highest_filled_state_shares": {"Si": 0.0, "O": 0.42, "Hf": 0.03, "Dy": 0.01, "Ag": 0.54}, "lowest_empty_state_shares": {"Si": 0.06, "O": 0.53, "Hf": 0.05, "Dy": 0.03, "Ag": 0.33}, "threshold_shift_V": -1.454, "largest_force_left_eV_per_angstrom": 0.1, "dopants": {"Ag": {"effective_coordination_number": 3.24, "oxygen_bond_angstrom": 2.313, "share_of_its_oxygens_on_Si": 0.38, "share_of_its_oxygens_on_Hf": 0.62}, "Dy": {"effective_coordination_number": 5.17, "oxygen_bond_angstrom": 2.251, "share_of_its_oxygens_on_Si": 0.38, "share_of_its_oxygens_on_Hf": 0.67}}, "Si_O_Si_bridges": 45, "oxygens_on_one_Si": 6, "O_O_bonds": 0}, "structure_from_the_learned_potentials": {"cell_angstrom": [10.5, 10.5, 29.0], "elements": "Si O O Si O O Si O O O O O O O O O O O Si Si O Si O O O O Si Si O O Si O O Si Si O Si O Si Si O O O O Si Si O O O O O O O Si Si O O O Si Si Si O O Si O O O Si O O O Si O O O O Hf O O O O Hf O O O O Hf O O O O O O Hf O Hf O O Hf O O O O Hf Hf Hf Hf Hf O Hf Hf Hf Hf O Hf Hf Hf O Hf O O O O Hf O Hf O O O O O O O O O O Hf O O Hf O Hf O O O O Dy O O Ag Ag Dy Dy O Ag O O Dy O Ag", "tags": "0010011010001101100100001001101110110010011110000110110111001001011101011112112111121122221212222122122211212111212211221112211122121222112221121111111111111111", "positions_angstrom": [[9.808, 4.388, 6.232], [6.827, 3.411, 8.025], [10.026, 6.54, 12.194], [0.954, 9.727, 6.679], [6.502, 7.398, 5.683], [4.837, 6.746, 10.161], [3.012, 4.511, 9.417], [2.878, 5.903, 8.588], [8.605, 7.601, 10.031], [0.759, 0.532, 5.693], [5.803, 4.938, 6.235], [9.678, 7.114, 7.687], [4.93, 6.208, 12.759], [4.221, 1.344, 12.02], [9.866, 4.404, 7.846], [3.042, 8.395, 9.344], [7.625, 2.216, 11.723], [4.779, 7.23, 7.52], [6.358, 0.833, 6.667], [7.31, 0.97, 10.625], [8.28, 4.0, 5.837], [10.03, 7.358, 6.124], [0.396, 3.266, 5.739], [7.738, 0.859, 7.566], [6.213, 4.099, 10.56], [0.888, 8.255, 5.998], [6.811, 3.658, 6.429], [9.727, 7.867, 11.197], [2.44, 9.964, 11.395], [4.859, 0.7, 7.383], [10.492, 3.918, 9.251], [2.809, 7.37, 11.742], [1.455, 2.64, 18.29], [3.263, 0.778, 7.817], [5.81, 3.191, 9.263], [3.289, 4.845, 11.032], [3.914, 7.117, 8.863], [10.159, 9.804, 7.701], [5.409, 5.242, 13.985], [6.037, 6.415, 6.878], [4.265, 3.652, 8.844], [0.227, 3.919, 12.417], [6.114, 1.643, 9.717], [1.607, 3.802, 9.18], [3.988, 6.281, 11.472], [0.844, 1.93, 6.544], [7.196, 6.24, 8.037], [6.655, 10.052, 5.686], [10.175, 5.834, 5.557], [1.92, 2.096, 11.627], [9.928, 5.122, 10.186], [2.39, 1.992, 7.107], [0.635, 8.253, 10.484], [3.005, 0.954, 11.054], [7.415, 8.677, 6.08], [9.276, 8.836, 12.352], [10.164, 2.637, 10.23], [3.181, 1.004, 9.436], [9.21, 0.554, 8.213], [8.287, 7.394, 8.455], [0.296, 2.405, 11.729], [6.299, 2.237, 5.822], [8.869, 8.301, 5.436], [2.202, 8.513, 10.74], [10.222, 1.77, 7.744], [8.186, 4.707, 12.261], [6.984, 10.283, 11.626], [6.972, 3.679, 11.928], [7.6, 8.695, 7.722], [8.683, 0.537, 9.773], [2.43, 9.941, 7.347], [9.718, 5.016, 11.782], [4.681, 8.25, 18.269], [7.237, 0.998, 14.833], [8.779, 7.416, 16.235], [6.223, 9.013, 23.553], [7.711, 1.462, 19.321], [2.483, 0.078, 19.836], [2.725, 9.016, 23.555], [8.494, 4.807, 17.542], [1.312, 5.292, 17.512], [8.183, 8.819, 19.502], [9.856, 3.102, 15.926], [4.469, 6.61, 21.55], [6.854, 1.312, 17.47], [9.492, 2.096, 18.472], [4.468, 2.612, 23.127], [9.721, 6.574, 23.512], [0.971, 9.335, 21.742], [2.721, 3.761, 23.564], [9.981, 7.931, 19.079], [6.219, 1.32, 23.498], [3.903, 3.048, 17.514], [2.722, 10.45, 22.021], [0.964, 1.365, 21.542], [6.223, 10.451, 22.025], [4.467, 1.36, 21.541], [5.815, 9.116, 15.531], [9.722, 10.454, 22.028], [9.723, 9.018, 23.559], [2.75, 5.356, 19.836], [4.472, 9.333, 21.736], [7.972, 1.364, 21.545], [4.473, 7.866, 23.131], [1.082, 6.632, 19.246], [7.86, 5.212, 19.315], [0.969, 2.612, 23.132], [3.146, 4.644, 16.698], [6.216, 3.761, 23.554], [2.899, 9.237, 18.321], [10.068, 8.726, 16.9], [10.296, 3.876, 17.644], [7.974, 7.867, 23.132], [9.89, 5.171, 19.798], [6.22, 5.201, 22.03], [2.72, 5.202, 22.037], [0.771, 1.077, 19.35], [5.948, 5.449, 19.979], [0.972, 7.869, 23.136], [9.719, 1.322, 23.502], [1.475, 7.997, 17.454], [9.792, 10.018, 15.349], [4.537, 5.842, 17.426], [9.721, 5.204, 22.038], [7.975, 6.613, 21.549], [2.647, 1.652, 16.793], [1.217, 0.157, 17.54], [2.634, 7.836, 19.765], [7.972, 4.087, 21.744], [7.975, 9.335, 21.739], [7.134, 3.284, 19.457], [2.722, 6.574, 23.508], [8.554, 9.786, 17.781], [2.717, 1.319, 23.492], [0.97, 4.088, 21.75], [6.224, 6.571, 23.502], [5.651, 0.484, 16.059], [2.198, 3.118, 15.472], [4.467, 4.084, 21.739], [7.97, 2.615, 23.131], [9.719, 3.764, 23.564], [4.351, 6.582, 19.405], [3.974, 0.214, 17.336], [0.967, 6.615, 21.554], [4.066, 4.724, 14.743], [10.127, 1.327, 12.639], [3.464, 2.771, 13.624], [6.673, 10.274, 19.885], [5.895, 3.836, 13.18], [8.484, 4.722, 15.139], [4.73, 2.723, 19.592], [6.37, 7.37, 16.665], [8.83, 1.218, 16.339], [9.572, 0.052, 19.98], [9.217, 7.31, 14.199], [4.095, 1.359, 15.06], [6.492, 5.905, 14.924], [8.582, 0.078, 13.303], [7.315, 7.213, 18.71], [5.33, 10.08, 13.192]]}, "structure_after_r2SCAN": {"cell_angstrom": [10.5, 10.5, 29.0], "elements": "Si O O Si O O Si O O O O O O O O O O O Si Si O Si O O O O Si Si O O Si O O Si Si O Si O Si Si O O O O Si Si O O O O O O O Si Si O O O Si Si Si O O Si O O O Si O O O Si O O O O Hf O O O O Hf O O O O Hf O O O O O O Hf O Hf O O Hf O O O O Hf Hf Hf Hf Hf O Hf Hf Hf Hf O Hf Hf Hf O Hf O O O O Hf O Hf O O O O O O O O O O Hf O O Hf O Hf O O O O Dy O O Ag Ag Dy Dy O Ag O O Dy O Ag", "tags": "0010011010001101100100001001101110110010011110000110110111001001011101011112112111121122221212222122122211212111212211221112211122121222112221121111111111111111", "positions_angstrom": [[9.808, 4.388, 6.232], [6.827, 3.411, 8.025], [10.014, 6.553, 12.169], [0.954, 9.727, 6.679], [6.502, 7.398, 5.683], [4.852, 6.732, 10.131], [3.014, 4.511, 9.414], [2.878, 5.903, 8.588], [8.589, 7.587, 10.023], [0.759, 0.532, 5.693], [5.803, 4.938, 6.235], [9.678, 7.114, 7.687], [5.003, 6.241, 12.682], [4.22, 1.29, 11.974], [9.866, 4.404, 7.846], [3.068, 8.409, 9.331], [7.595, 2.156, 11.694], [4.779, 7.23, 7.52], [6.358, 0.833, 6.667], [7.269, 0.932, 10.582], [8.28, 4.0, 5.837], [10.03, 7.358, 6.124], [0.396, 3.266, 5.739], [7.738, 0.859, 7.566], [6.236, 4.083, 10.535], [0.888, 8.255, 5.998], [6.811, 3.658, 6.429], [9.747, 7.869, 11.147], [2.349, 9.964, 11.35], [4.859, 0.7, 7.383], [10.508, 3.932, 9.246], [2.827, 7.378, 11.717], [1.426, 2.72, 18.103], [3.263, 0.778, 7.817], [5.804, 3.181, 9.255], [3.3, 4.846, 11.027], [3.914, 7.117, 8.863], [10.159, 9.804, 7.701], [5.431, 5.252, 13.904], [6.037, 6.415, 6.878], [4.265, 3.652, 8.844], [0.3, 3.959, 12.37], [6.087, 1.627, 9.677], [1.618, 3.792, 9.157], [4.006, 6.291, 11.448], [0.844, 1.93, 6.544], [7.196, 6.24, 8.037], [6.655, 10.052, 5.686], [10.175, 5.834, 5.557], [1.928, 2.099, 11.573], [9.978, 5.156, 10.162], [2.39, 1.992, 7.107], [0.653, 8.167, 10.391], [2.991, 0.926, 11.035], [7.415, 8.677, 6.08], [9.354, 8.896, 12.254], [10.154, 2.66, 10.218], [3.177, 0.992, 9.42], [9.21, 0.554, 8.213], [8.287, 7.394, 8.455], [0.315, 2.433, 11.71], [6.299, 2.237, 5.822], [8.869, 8.301, 5.436], [2.195, 8.499, 10.706], [10.222, 1.77, 7.744], [8.227, 4.653, 12.185], [6.941, 10.214, 11.531], [6.994, 3.642, 11.897], [7.6, 8.695, 7.722], [8.678, 0.536, 9.761], [2.43, 9.941, 7.347], [9.751, 5.023, 11.754], [4.638, 8.318, 18.032], [7.21, 1.098, 14.671], [8.698, 7.534, 16.084], [6.178, 9.089, 23.324], [7.676, 1.547, 19.127], [2.442, 0.148, 19.614], [2.68, 9.091, 23.326], [8.443, 4.888, 17.335], [1.26, 5.379, 17.299], [8.131, 8.906, 19.293], [9.866, 3.176, 15.778], [4.424, 6.686, 21.321], [6.82, 1.403, 17.286], [9.458, 2.183, 18.295], [4.423, 2.688, 22.898], [9.676, 6.65, 23.282], [0.926, 9.41, 21.512], [2.676, 3.837, 23.335], [9.927, 8.002, 18.866], [6.174, 1.395, 23.268], [3.868, 3.138, 17.306], [2.677, 10.526, 21.792], [0.919, 1.44, 21.312], [6.178, 10.526, 21.795], [4.422, 1.435, 21.312], [5.779, 9.2, 15.32], [9.678, 10.53, 21.798], [9.678, 9.093, 23.33], [2.711, 5.43, 19.599], [4.427, 9.408, 21.506], [7.927, 1.439, 21.316], [4.428, 7.942, 22.902], [1.041, 6.724, 19.023], [7.812, 5.291, 19.097], [0.924, 2.688, 22.902], [3.092, 4.728, 16.51], [6.171, 3.837, 23.325], [2.859, 9.312, 18.1], [10.024, 8.821, 16.719], [10.262, 3.97, 17.503], [7.929, 7.942, 22.903], [9.86, 5.222, 19.558], [6.175, 5.277, 21.801], [2.675, 5.277, 21.808], [0.735, 1.155, 19.144], [5.894, 5.52, 19.747], [0.927, 7.944, 22.907], [9.674, 1.398, 23.273], [1.43, 8.074, 17.233], [9.732, 10.101, 15.164], [4.49, 5.928, 17.196], [9.676, 5.28, 21.809], [7.93, 6.688, 21.32], [2.615, 1.734, 16.599], [1.171, 0.237, 17.328], [2.592, 7.917, 19.542], [7.927, 4.162, 21.515], [7.931, 9.411, 21.51], [7.084, 3.362, 19.237], [2.677, 6.649, 23.278], [8.494, 9.879, 17.578], [2.672, 1.395, 23.263], [0.926, 4.164, 21.52], [6.18, 6.646, 23.273], [5.624, 0.574, 15.886], [2.157, 3.188, 15.271], [4.422, 4.159, 21.51], [7.925, 2.691, 22.902], [9.674, 3.839, 23.334], [4.305, 6.652, 19.187], [3.935, 0.287, 17.131], [0.922, 6.691, 21.324], [4.043, 4.781, 14.589], [10.132, 1.384, 12.633], [3.433, 2.847, 13.481], [6.624, 10.35, 19.665], [5.913, 3.836, 13.127], [8.482, 4.736, 14.976], [4.702, 2.806, 19.378], [6.3, 7.447, 16.498], [8.797, 1.314, 16.172], [9.539, 0.119, 19.755], [9.243, 7.288, 14.114], [4.08, 1.463, 14.902], [6.508, 5.917, 14.838], [8.563, 0.106, 13.211], [7.256, 7.297, 18.515], [5.332, 9.95, 13.123]]}, "notes_on_the_results": {"known_limit": "Where our DFT code holds a lanthanide's 4f shell in the core, it uses pslibrary's PAW files with an added f projector. That projector was set by agreement with VASP, so a repeat in VASP isn't wholly independent. "}, "run_times": ["melt and quench of 2 cells with the learned potential PET-MAD, 64 runs (160 atoms): 2,062 to 4,887 s each on 4 vCPUs (AMD EPYC, Intel Xeon).", "r²SCAN relaxation in our DFT code, 120 runs (160 atoms): 135 to 909 s each on 16 vCPUs (AMD EPYC, Intel Xeon).", "HSE06 single point in our DFT code, 3 runs (160 atoms): 547 to 818 s each on 16 vCPUs (AMD EPYC)."]}